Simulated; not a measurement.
{"material": "P4/mmm CuAu(101) on P2₁/c ZrO₂(110)", "family": "metals on semiconductors and insulators", "design": {"substrate": "ZrO2", "film": "CuAu", "fit": 1}, "method": "One abrupt interface between two stoichiometric slabs in vacuum, at 0 K, with the film strained to the substrate. Indices are on the axes of each space group's standard setting. Each crystal was relaxed beforehand in r²SCAN+rVV10 in VASP. The learned potential PET-MAD ranked its faces and endings, and with D3 chose the arrangement, and but for magnetic metals and some other magnets set the film's thinning and inner displacements and each slab's far face, which DFT holds as they are. r²SCAN+rVV10 in our DFT code (PAW, 480 eV, dipole correction) relaxed up to 6 Å on each side of the interface, and the same atoms of each slab alone, for up to three pairs of endings. The values are those of the pair with the highest work of separation less the cost of its two cuts, which is the potential's less what the bare slabs gain in DFT. Band edges are those of the unstrained bulk crystals in HSE06, plus any spin–orbit shift from r²SCAN in VASP, lined up by the atoms' potentials in each slab's middle, and followed to the interface along any field there.", "check_against_measurements": {"summary": "The barriers were compared with published measurements on 249 pairs, whatever face was measured and with a pair's two barriers related by its measured gap, and were 0.45 eV off for electrons and 0.53 for holes (root mean square), with the largest misses on wide gaps. Their differences between two substrates under one metal beat predicting none, though for electrons only narrowly without the gaps of over 5 eV, but those between two metals on one substrate didn't: they were 0.44 eV off against 0.38, though 70% of those measured at 0.2 eV or more had the right sign. The works were compared with those of 62 pairs, mostly from liquid drops on ceramics or glass and then raised by 28% (the median by which the solid metals' calculated surface energies exceed their liquids' measured surface tensions), and were 0.76 J/m² too high on average, most of all on nitrides, SiC and diamond, and their differences were worse than predicting none (1.04 against 0.54 J/m²). The dipole is unchecked. Where two metals' barriers were calculated to differ by 0.65 eV or more, the measured difference was typically a third of that, so a ranking of metals is the calculation's, and may not hold in real contacts. The 25 electron barriers that were calculated at 0.6 eV or less, with 1.5 eV or more for holes, were 0.5 eV too low on average. About a fifth of the library was added after this comparison: most of its magnets, ordered alloys and semimetals, every crystal of over 24 atoms, and those with Pr, Nd or a noble gas. Eleven electron barriers with those metals, seven of them Cr's, were then 0.77 eV off, or 0.43 without Cr on BN, which was 2.2 eV too low. Three more were stopped unfinished.", "properties": {"electron barrier": {"bar": "missed, with an error in a change of substrate of 0.63 eV, against a bar of 0.40 and 1.31 for predicting no change", "least_change_taken_as_resolved": "0.65 eV"}, "hole barrier": {"bar": "missed, with an error in a change of substrate of 0.80 eV, against a bar of 0.40 and 1.71 for predicting no change", "least_change_taken_as_resolved": "0.8 eV"}}, "failed": {"a barrier's change between two metals on one substrate": "an error of 0.44 eV, against a bar of 0.40 and 0.38 for predicting no change", "work of separation": "an error in a change of 1.04 J/m², against a bar of 0.45 and 0.54 for predicting no change"}}, "warnings": ["Nothing tests how far the two crystals would react in time, or whether this interface could be grown. Other faces, endings or oxygen contents can give very different values."], "caution": "Some of these results are doubtful; see the notes after them.", "substrate": {"formula": "ZrO2", "space_group": "P2_1/c", "face": "(110)", "cells_in_the_ending": 1, "outer_planes_before_relaxing": "ZrO₃, Zr at 0.5 Å, O at 0.8 Å, O at 1.5 Å", "on_the_relaxed_bare_face": "each element's outermost atom lies at a depth of 0.0 Å for O and 0.4 Å for Zr", "hse06_gap_eV": 5.2, "r2scan_rvv10_gap_without_spin_orbit_coupling_eV": 4.13, "spin_orbit_coupling_included": true, "bare_ionisation_energy_eV": 6.92, "bare_electron_affinity_eV": 1.71}, "film": {"formula": "CuAu", "space_group": "P4/mmm", "face": "(101)", "cells_in_the_ending": 1, "outer_planes_before_relaxing": "CuAu, CuAu at 2.2 Å", "on_the_relaxed_bare_face": "each element's outermost atom lies at a depth of 0.0 Å for Au and 0.1 Å for Cu", "note": "The lattice lengths are the unstrained crystal's, and the bare levels the strained film's.", "bare_work_function_eV": 5.04}, "fit": "3 cells of CuAu(101) on 1 of ZrO₂(110), with [1-1-1] along [001], in 38.7 Å² and 96 atoms; the film is strained by +1.0% and −1.8% in the plane and +0.9% along its normal", "values": {"electron_barrier_eV": 1.94, "hole_barrier_eV": 3.26, "work_of_separation_J_per_m2": 1.18, "shortest_distance_across_A": 1.98, "interface_dipole_eV": 1.39}, "standard_errors": {}, "definitions": {"electron_barrier_eV": "The substrate's conduction edge less the Fermi level.", "hole_barrier_eV": "The Fermi level less the substrate's valence edge.", "work_of_separation_J_per_m2": "The energy to part the interface into two relaxed slabs, with the film still strained.", "shortest_distance_across_A": "The shortest distance between an atom of the substrate and one of the film.", "interface_dipole_eV": "How far joining raises the film's levels against the substrate's, from where a common vacuum level puts them."}, "search": ["the learned potential PET-MAD, with D3's dispersion, relaxed 32 placings, and has a work of separation of 1.28 J/m² for this one", "ZrO₂ ends, before relaxing and in one cell of its face, in ZrO₃, Zr at 0.5 Å, O at 0.8 Å, O at 1.5 Å", "CuAu ends, before relaxing and in one cell of its face, in CuAu, CuAu at 2.2 Å", "CuAu's (101) is (111) on the fcc-like axes that are often used for it"], "other_endings": [], "bonding": "shortest distance across 1.98 Å (Cu–O, the film's atom first); contacts within 1.17 times their covalent radii and 0.7 Å of both atoms' shortest: Cu–O 5.2 per nm² at 1.98–2.01 Å, Cu–Zr 2.6 per nm² at 2.81 Å, Au–Zr 5.2 per nm² at 2.95–3.45 Å", "structure": {"cell_A": [[5.318, 0.0, 0.0], [-0.831, 7.28, 0.0], [0.0, 0.0, 43.2]], "symbols": "O O O Zr Zr O O Zr Zr O O O O O O Zr Zr O O Zr Zr O O O O O O Zr Zr O O Zr Zr O O O O O O Zr Zr O O Zr Zr O O O O O O Zr Zr O O Zr Zr O O O Cu Au Cu Au Cu Au Cu Au Cu Au Cu Au Cu Au Cu Au Cu Au Cu Au Cu Au Cu Au Cu Au Cu Au Cu Au Cu Au Cu Au Cu Au", "substrate_atoms": 60, "positions_from_the_learned_potential_A": [[2.78, 4.17, 6.6], [0.26, 4.27, 6.65], [3.08, 7.17, 6.73], [1.43, 2.59, 6.97], [1.54, 5.93, 7.1], [1.3, 0.49, 6.93], [-0.24, 2.27, 8.09], [4.1, 4.09, 8.22], [4.94, 0.22, 8.38], [2.44, 2.71, 8.62], [0.06, 5.82, 8.69], [2.69, 5.72, 8.8], [3.74, 0.65, 10.15], [1.09, 0.74, 10.23], [4.1, 3.64, 10.32], [1.44, 6.25, 10.46], [2.37, 2.4, 10.67], [1.44, 4.22, 10.9], [-0.31, 5.97, 11.63], [4.96, 0.51, 11.94], [-0.3, 3.96, 12.14], [2.35, 6.59, 12.24], [0.93, 2.19, 12.35], [3.59, 2.24, 12.4], [3.73, 4.42, 13.8], [1.07, 4.47, 13.85], [4.96, 0.07, 13.96], [2.3, 2.69, 14.06], [2.35, 6.15, 14.26], [2.3, 0.69, 14.57], [0.53, 2.43, 15.27], [-0.36, 4.26, 15.58], [0.53, 0.43, 15.77], [3.18, 3.06, 15.88], [0.93, 5.93, 15.99], [3.59, 5.98, 16.04], [4.56, 0.88, 17.43], [1.9, 0.94, 17.49], [-0.36, 3.81, 17.6], [2.3, 6.44, 17.7], [3.19, 2.61, 17.9], [2.3, 4.44, 18.2], [0.52, 6.18, 18.9], [0.47, 0.73, 19.19], [0.54, 4.16, 19.39], [3.17, 6.82, 19.54], [1.76, 2.38, 19.62], [4.42, 2.47, 19.7], [4.59, 4.66, 21.04], [1.92, 4.64, 21.08], [0.47, 0.3, 21.21], [3.15, 2.94, 21.39], [3.22, 6.34, 21.57], [3.18, 0.94, 21.91], [1.32, 2.63, 22.57], [0.45, 4.48, 22.78], [1.41, 0.58, 22.95], [3.93, 3.51, 23.19], [1.74, 6.11, 23.07], [4.54, 6.25, 23.3], [2.86, 4.04, 36.52], [1.68, 6.49, 36.6], [0.66, 5.43, 34.36], [3.32, 5.44, 34.31], [2.27, 4.41, 32.12], [1.11, 6.83, 32.12], [0.01, 5.79, 29.87], [2.69, 5.82, 29.92], [1.56, 4.85, 27.76], [0.37, 7.23, 27.69], [-0.56, 6.12, 25.31], [2.14, 6.13, 25.56], [4.36, 6.47, 36.52], [4.0, 1.63, 36.6], [2.99, 0.58, 34.36], [0.33, 0.59, 34.31], [3.77, 6.83, 32.12], [3.43, 1.98, 32.12], [2.35, 0.97, 29.87], [5.01, 0.96, 29.92], [3.04, 7.27, 27.71], [2.79, 2.45, 27.68], [1.9, 1.29, 25.58], [4.58, 1.27, 25.5], [1.37, 1.61, 36.52], [0.18, 4.06, 36.6], [4.49, 3.01, 34.36], [1.83, 3.01, 34.31], [0.78, 1.98, 32.12], [-0.39, 4.41, 32.12], [3.88, 3.43, 29.88], [1.22, 3.39, 29.93], [0.09, 2.4, 27.76], [4.22, 4.82, 27.54], [3.44, 3.64, 25.12], [0.82, 3.66, 25.56]], "relaxed_positions_A": [[2.78, 4.17, 6.6], [0.26, 4.27, 6.65], [3.08, 7.17, 6.73], [1.43, 2.59, 6.97], [1.54, 5.93, 7.1], [1.3, 0.49, 6.93], [-0.24, 2.27, 8.09], [4.1, 4.09, 8.22], [4.94, 0.22, 8.38], [2.44, 2.71, 8.62], [0.06, 5.82, 8.69], [2.69, 5.72, 8.8], [3.74, 0.65, 10.15], [1.09, 0.74, 10.23], [4.1, 3.64, 10.32], [1.44, 6.25, 10.46], [2.37, 2.4, 10.67], [1.44, 4.22, 10.9], [-0.31, 5.97, 11.63], [4.96, 0.51, 11.94], [-0.3, 3.96, 12.14], [2.35, 6.59, 12.24], [0.93, 2.19, 12.35], [3.59, 2.24, 12.4], [3.73, 4.42, 13.8], [1.07, 4.47, 13.85], [4.96, 0.07, 13.96], [2.3, 2.69, 14.06], [2.35, 6.15, 14.26], [2.3, 0.69, 14.57], [0.53, 2.43, 15.27], [-0.36, 4.26, 15.58], [0.53, 0.43, 15.77], [3.18, 3.06, 15.88], [0.93, 5.93, 15.99], [3.59, 5.98, 16.04], [4.56, 0.88, 17.43], [1.9, 0.94, 17.49], [-0.36, 3.81, 17.6], [2.3, 6.44, 17.7], [3.19, 2.61, 17.9], [2.3, 4.44, 18.2], [0.51, 6.17, 18.89], [0.46, 0.72, 19.19], [0.54, 4.16, 19.39], [3.16, 6.81, 19.54], [1.76, 2.38, 19.62], [4.42, 2.47, 19.69], [4.59, 4.66, 21.04], [1.91, 4.65, 21.08], [0.47, 0.3, 21.21], [3.15, 2.93, 21.38], [3.22, 6.34, 21.58], [3.18, 0.93, 21.9], [1.31, 2.62, 22.57], [0.46, 4.48, 22.78], [1.42, 0.57, 22.94], [3.92, 3.52, 23.18], [1.75, 6.11, 23.09], [4.54, 6.25, 23.3], [2.93, 4.01, 36.56], [1.74, 6.45, 36.64], [0.73, 5.4, 34.39], [3.39, 5.4, 34.34], [2.34, 4.37, 32.15], [1.17, 6.8, 32.15], [0.04, 5.78, 29.89], [2.71, 5.82, 29.94], [1.51, 4.88, 27.8], [0.32, 7.26, 27.69], [-0.56, 6.11, 25.3], [2.14, 6.14, 25.59], [4.43, 6.43, 36.56], [4.07, 1.6, 36.64], [3.06, 0.55, 34.39], [0.4, 0.55, 34.34], [3.83, 6.8, 32.15], [3.5, 1.95, 32.15], [2.36, 0.95, 29.9], [5.01, 0.96, 29.96], [2.98, 7.3, 27.76], [2.75, 2.48, 27.7], [1.92, 1.31, 25.6], [4.59, 1.27, 25.55], [1.43, 1.58, 36.56], [0.25, 4.03, 36.64], [4.55, 2.97, 34.39], [1.89, 2.98, 34.34], [0.84, 1.95, 32.15], [-0.32, 4.37, 32.15], [3.91, 3.44, 29.9], [1.24, 3.39, 29.96], [0.07, 2.44, 27.81], [4.17, 4.85, 27.53], [3.44, 3.63, 25.1], [0.8, 3.68, 25.59]], "largest_force_eV_per_A": 0.05}, "notes_on_the_results": {"known_limit": "Against measurements of liquid metals on crystals with a gap, this method's works of separation did worse than predicting no change. They are those of ideal, clean faces, and can be many times the measured ones, above all on diamond, SiC and nitrides. ", "warnings": ["The calculated cell of CuAu differs in shape from its measured one by over 5%, so the fit and the strains may not be the real crystal's."]}, "run_times": ["structure search with the learned potential PET-MAD and D3 (96 atoms): 177 s on 16 vCPUs (AMD EPYC).", "r²SCAN+rVV10 potentials and edges of a bulk crystal in our DFT code (12 atoms): 6 s on 16 vCPUs (AMD EPYC).", "HSE06 band edges of a bulk crystal in our DFT code (12 atoms): 7 s on 16 vCPUs (AMD EPYC).", "r²SCAN+rVV10 relaxation of a slab in our DFT code, 3 runs (36 to 96 atoms): 33 to 202 s each on 16 vCPUs (AMD EPYC).", "r²SCAN+rVV10 single point of a slab in our DFT code, 3 runs (36 to 96 atoms): 59 to 334 s each on 16 vCPUs (AMD EPYC, Intel Xeon)."]}